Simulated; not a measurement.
{"formula": "NaFeP2O7", "space_group": "P2_1/c", "property": "Bader charges", "method": {"name": "r²SCAN+U (U = 2.5 eV on Fe), with Bader's analysis of the density", "program": "our DFT code", "known_error": "In our tests on over 100 crystals, our DFT code's and VASP's mean charges of an element differed by 0.01 e in the median, and by about 0.3 e at most, in perchlorates, where our DFT code's match a calculation with all the electrons."}, "notes": ["Sites are numbered by element in the order of the structure's list, and are given only where an element's atoms differ by 0.05 e or more.", "A Bader charge is not an oxidation state: in a salt it's usually smaller, and in an alloy it also counts how the atoms share the space.", "Our own script averages the atoms' charges, and gives any maximum of the density on a bond between two like atoms of a non-metal or metalloid to those atoms.", "The remaining notes are on the crystal's structure and ground state.", "In our tests on oxides, the gap in r²SCAN with a U missed measured ones by 0.5 eV on average, and was about as often too wide as too narrow.", "r²SCAN+U can choose the wrong magnetic order, or give one to a crystal that really has none."], "structure": {"cell": {"a": 7.348, "b": 7.889, "c": 9.612, "beta": 111.89}, "sites": [["Na", "4e", 0.2121, 0.0217, 0.2088], ["Fe", "4e", 0.2411, 0.0083, 0.7501], ["P", "4e", 0.173, 0.7124, 0.955], ["P", "4e", 0.4259, 0.2459, 0.0433], ["O", "4e", 0.0334, 0.5848, 0.8523], ["O", "4e", 0.1343, 0.6058, 0.3969], ["O", "4e", 0.1947, 0.7048, 0.118], ["O", "4e", 0.3118, 0.2176, 0.8774], ["O", "4e", 0.3179, 0.1338, 0.6065], ["O", "4e", 0.3763, 0.6541, 0.9402], ["O", "4e", 0.486, 0.0835, 0.1349]], "relaxed_in": "r²SCAN+U (U = 2.5 eV on Fe)", "starting_structure": "a measured one from the Crystallography Open Database"}, "values": {"mean_charges_e": {"Na": 0.91, "Fe": 2.08, "P": 3.88, "O": -1.54}, "charges_of_unlike_sites_e": {"O1": -1.52, "O2": -1.54, "O3": -1.52, "O4": -1.52, "O5": -1.52, "O6": -1.62, "O7": -1.53}, "mean_basin_volumes_Å3": {"Na": 9.0, "Fe": 7.5, "P": 2.8, "O": 15.3}}, "ground_state": {"method": "r²SCAN+U", "program": "our DFT code", "energy_above_hull_meV_per_atom": 0, "magnetic_order": "antiferromagnetic"}, "run_times": {"this_property": ["Our DFT code, r²SCAN+U single point with Bader charges (44 atoms, 80 k-points, spin-polarised): 2.2 min on 16 vCPUs (AMD EPYC)."]}}